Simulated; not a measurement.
{"formula": "LaAgOS", "space_group": "P4/nmm", "property": "point defect", "of": {"defect": "O vacancy"}, "method": {"name": "DD-RSH-CAM supercell at one k-point, with the atoms held where r²SCAN left them after a search in PBEsol, and corrected for its size", "program": "VASP 6.6.1, with our DFT code for the band gap and the permittivities, and pydefect 0.10.1 for the correction", "known_error": "Seven anion vacancies' levels were 0.2 eV from measured ones on average."}, "notes": ["Charges from +2 to 0 were calculated, in a supercell of 64 atoms whose images lie 11.5 Å apart. There, at one mean-value k-point, away from Γ, VASP relaxed five defect structures with PBEsol, and then, with r²SCAN, the best at each charge that the defect held. A relaxation stops, often at its first step in the second functional, once it is predicted to gain under 4 meV more in the first or 8 meV in the second, and that gain is counted. One that runs out of steps may have up to 50 meV left. The size correction (after Kumagai and Oba) uses a static permittivity of 16 to 32 by axis.", "In our tests on nine oxides of Zn, Cd or main-group metals, DD-RSH-CAM's gap was always wider than the measured one, by 0.7 eV on average. So this gap may be too wide, and levels may lie nearer one edge or both than is given.", "The remaining notes are on the crystal's structure and ground state.", "r²SCAN puts Cu's and Ag's filled d levels too high, so such a compound's gap is typically 0.6 to 1.1 eV too narrow, and can close."], "caution": "Some of these results are doubtful; see the notes after them.", "values": {"host_band_gap_eV": 2.81, "stable_charges": [2, 1, 0], "further_charges_may_be_stable": true, "transition_levels": [{"charges": "+2/+1", "above_valence_band_eV": 1.95, "below_conduction_band_eV": 0.86}, {"charges": "+1/0", "above_valence_band_eV": null, "below_conduction_band_eV": null}]}, "structure": {"origin_choice": 2, "cell": {"a": 4.069, "c": 9.1}, "sites": [["Ag", "2a", 0.75, 0.25, 0], ["La", "2c", 0.25, 0.25, 0.3646], ["O", "2b", 0.75, 0.25, 0.5], ["S", "2c", 0.25, 0.25, 0.8081]], "relaxed_in": "r²SCAN", "starting_structure": "a measured one from the Crystallography Open Database"}, "ground_state": {"method": "r²SCAN", "program": "our DFT code", "energy_above_hull_meV_per_atom": 0, "magnetic_order": "none"}, "notes_on_the_results": {"notes": ["The perfect crystal gains by a distortion that a defect or a carrier set off in another calculation, so it is probably unstable at 0 K, and these numbers are for the undistorted form.", "VASP then ran DD-RSH-CAM on three of the defect's structures and on the perfect cell, with the atoms held. Those are the states that were stable in r²SCAN or might become so, and the hybrid hasn't tested any other charge. The valence-band top is the perfect cell's highest level, moved by r²SCAN's step from its k-point to the true top, and the gap of 2.8 eV is DD-RSH-CAM's by our DFT code. DD-RSH-CAM's share of exact exchange falls from 100% at short range to 16% at long range, which is the inverse of the crystal's electronic permittivity, and is half way between at 0.4 Å.", "As the Fermi level rises through the gap, the defect's charge goes from +2 to +1, then 0. (+2/+1) lies 1.95 eV above the valence-band top and 0.86 eV below the conduction-band bottom. (+1/0) isn't settled: at a charge of 0, a further electron may well be held like the one before it, but this method can't show by how much. It isn't known whether the defect can turn negative.", "Counting from the valence-band top, the study from r²SCAN's energies, in HSE06's gap of 2.4 eV, has (+2/+1) at 1.78 eV; (+1/0) not settled. That puts (+2/+1) 0.59 eV below HSE06's conduction-band bottom.", "At a charge of +2, its 4 nearest La (at first 2.38 Å away) move about 0.2 Å outwards, and its 4 nearest O (at first 2.88 Å away) move about 0.15 Å inwards. At a charge of +1, with one unpaired electron and 79% of the atoms' spin on four La, its 4 nearest La (at first 2.38 Å away) move about 0.15 Å outwards, and its 4 nearest O (at first 2.88 Å away) move about 0.1 Å inwards.", "These further numbers aren't settled. By DD-RSH-CAM's own states, at +2, +1 and 0, (+1/0) lies 0.05 eV inside the conduction band. The energy of so spread an electron depends on the cell. At its one k-point, the perfect crystal's lowest empty level lies 0.49 eV above the conduction-band bottom, and the electron gains up to 0.27 eV by exchange with itself."]}, "run_times": {"this_property": ["Our DFT code, r²SCAN DFPT permittivity and Born charges with their ground state (8 atoms, 100 k-points, further k-points of its own for the field's response): 37 s on 4 vCPUs (AMD EPYC).", "Our DFT code, RPA@r²SCAN dielectric matrix at one q-point with its ground state (8 atoms, 4 k-points, 628 empty bands, 150 eV screening cutoff): 10 s on 16 vCPUs (AMD EPYC).", "Our DFT code, DD-RSH-CAM single point (8 atoms, 64 k-points): 25 s on 16 vCPUs (AMD EPYC).", "Our DFT code, r²SCAN single point (8 atoms, 64 k-points): 6 s on 4 vCPUs (AMD EPYC).", "Our DFT code, HSE06 single point (8 atoms, 64 k-points): 19 s on 16 vCPUs (AMD EPYC).", "Our DFT code, r²SCAN single point with band energies (8 atoms, 128 k-points, bands at 4 k-points): 9 s on 4 vCPUs (AMD EPYC).", "Our DFT code, r²SCAN DFPT Γ-point phonons, permittivity and Born charges with their ground state (8 atoms, 100 k-points, further k-points of its own for the field's response): 22 s on 16 vCPUs (AMD EPYC).", "pydefect, finite-size charge corrections, 7 runs: 1 to 3 s each on 4 vCPUs, summing to 17 s.", "Its runs, timed or not, include those on the perfect crystal, and the semilocal search for the defect's structures."]}}